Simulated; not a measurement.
{"formula": "NaSc(SO4)2", "space_group": "C2/m", "property": "relaxed structure and formation energy", "method": {"name": "r²SCAN", "program": "dft", "known_error": "On oxides and halides in our tests, it missed measured formation enthalpies by 0.07 eV per atom and volumes by 1% on average. Its competing phases and elements may have used any of our builds. Put on one zero, their energies agreed within 0.13 meV per atom in nine of ten, but about one magnetic run in fifty ended in another state."}, "notes": ["A learned potential took the relaxation's first steps, and DFT finished it. No distortion of lower symmetry was looked for, except any that an order of spins or orbitals brings, so the crystal may be unstable against one.", "The hull is built from a list of measured and predicted phases of these elements, in the same method. Most of those were relaxed by a learned potential and then loosely by DFT, which in a few left the potential's cell as it was.", "In our tests the cohesive energies of 22 transition metals missed by 0.4 eV per atom on average, and a compound carries its elements' errors in proportion.", "A label such as O1 counts that element's sites, in the structure's order.", "Through its 6 O, Na shares edges with 2 Sc, and corners with 6 S. Through its 6 O, Sc shares edges with 2 Na, and corners with 6 S. Through its 4 O, S shares corners with 3 Na and 3 Sc.", "Our list of phases has no other structure of this formula, so none was compared.", "The gap in r²SCAN is typically 20 to 30% too narrow, by our tests."], "values": {"formation_energy_eV_per_atom": -2.165, "energy_above_hull_meV_per_atom": 1, "cohesive_energy_eV_per_atom": 4.98, "band_gap_eV": 4.69, "gap_is_direct": true, "least_direct_gap_eV": 4.69, "density_g_per_cm3": 2.75, "volume_Å3_per_atom": 13.08, "magnetic_order": "none", "dimensions_of_bonding": 3, "is_polar": false, "nearest_neighbours_Å": {"S–O": 1.44, "Sc–O": 2.05, "Na–O": 2.37}, "neighbours": {"Na": "6 O (2 at 2.37 and 4 at 2.55 Å) [NaO₆ octahedron, angles 69 to 111°]", "Sc": "6 O (2 at 2.05 and 4 at 2.11 Å) [ScO₆ octahedron, angles 86 to 94°]", "S": "4 O (1 at 1.44, 1 at 1.48 and 2 at 1.50 Å)", "O1": "1 S at 1.48 Å and 1 Sc at 2.05 Å (S–O–Sc 145°)", "O2": "1 S at 1.44 Å and 1 Na at 2.37 Å", "O3": "1 S at 1.50 Å, 1 Sc at 2.11 Å (S–O–Sc 135°) and 1 Na at 2.55 Å"}, "shortest_distances_of_other_pairs_Å": {"Na–Sc": 3.58}, "lowest_mixture_of_other_formulas": [{"formula": "Sc2(SO4)3", "space_group": "R-3c", "share_of_atoms": 0.708, "formation_energy_eV_per_atom": -2.247, "structure_is_from": "the Materials Project"}, {"formula": "Na2SO4", "space_group": "Fddd", "share_of_atoms": 0.292, "formation_energy_eV_per_atom": -1.969, "structure_is_from": "the Materials Project"}], "energy_above_that_mixture_meV_per_atom": 1}, "structure": {"cell": {"a": 8.259, "b": 5.307, "c": 7.164, "beta": 90.07}, "sites": [["Na", "2a", 0, 0, 0], ["Sc", "2c", 0, 0, 0.5], ["S", "4i", 0.3555, 0, 0.2679], ["O", "4i", 0.2399, 0, 0.4262], ["O", "4i", 0.2771, 0, 0.0885], ["O", "8j", 0.0392, 0.2722, 0.7107]], "relaxed_in": "r²SCAN", "before_relaxation": {"source": "a calculated one, made by putting other elements into a structure from the Materials Project or the Crystallography Open Database and relaxing it with the learned potential PET-OMat", "space_group": "C2/m", "cell": {"a": 8.475, "b": 5.328, "c": 7.354, "beta": 90.66}, "sites": [["Na", "2a", 0, 0, 0], ["Sc", "2c", 0, 0, 0.5], ["S", "4i", 0.3493, 0, 0.2703], ["O", "4i", 0.2335, 0, 0.4217], ["O", "4i", 0.2744, 0, 0.0923], ["O", "8j", 0.047, 0.272, 0.7062]]}}, "notes_on_the_results": {"notes": ["The formation energy is relative to bcc Na, hcp Sc (ferromagnetic in r²SCAN, unlike the real metal; the moments lower that metal by about 40 meV per Sc atom), orthorhombic S₈ and O₂ molecules.", "The relaxed crystal is itself among the listed phases, one built by analogy with a form of NaInS₂O₈.", "No moments survive from a start with parallel spins.", "The band gap is direct, at the zone-boundary point k = (1, 0, 0). Here k is in the reciprocal axes of the conventional cell."]}, "run_times": {"relaxation_and_ground_state": ["The learned potential PET-MAD, first guess at the structure, which DFT may not use (12 atoms): 17 s on 4 vCPUs (AMD EPYC).", "r²SCAN single point, 2 runs (12 atoms): 10 s (60 k-points, spin-polarised) and 13 s (240 k-points) on 4 vCPUs (Intel Xeon).", "r²SCAN relaxation (12 atoms, 60 k-points, 8 steps): 22 s on 4 vCPUs (Intel Xeon).", "r²SCAN single point with band energies (12 atoms, 60 k-points, bands at 129 k-points): 12 s on 16 vCPUs (Intel Xeon).", "r²SCAN single point with band energies (12 atoms, 60 k-points, bands at 15 k-points): 9 s on 4 vCPUs (Intel Xeon).", "Together these used 7.9 vCPU-minutes."]}}